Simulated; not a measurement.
{"formula": "LiCd4F10", "space_group": "C2/m", "property": "Bader charges", "method": {"name": "r²SCAN, with Bader's analysis of the density", "program": "our DFT code", "known_error": "In our tests on over 100 crystals, our DFT code's and VASP's mean charges of an element differed by 0.01 e in the median, and by about 0.3 e at most, in perchlorates, where our DFT code's match a calculation with all the electrons."}, "notes": ["Sites are numbered by element in the order of the structure's list, and are given only where an element's atoms differ by 0.05 e or more.", "A Bader charge is not an oxidation state: in a salt it's usually smaller, and in an alloy it also counts how the atoms share the space.", "Our own script averages the atoms' charges, and gives any maximum of the density on a bond between two like atoms of a non-metal or metalloid to those atoms.", "The remaining notes are on the crystal's structure and ground state.", "Where the moments lie on non-metals, the gap in r²SCAN can be far narrower than a hybrid functional's.", "r²SCAN can choose the wrong magnetic order, or give one to a crystal that really has none."], "caution": "The crystal's structure or ground state is in some doubt; see the notes after the results.", "structure": {"cell": {"a": 6.592, "b": 3.786, "c": 14.956, "beta": 95.85}, "sites": [["Li", "2a", 0, 0, 0], ["Cd", "4i", 0.1914, 0, 0.6051], ["Cd", "4i", 0.4258, 0, 0.1849], ["F", "4i", 0.0787, 0, 0.1302], ["F", "4i", 0.1541, 0, 0.4477], ["F", "4i", 0.2288, 0, 0.7625], ["F", "4i", 0.3736, 0, 0.027], ["F", "4i", 0.4631, 0, 0.3422]], "relaxed_in": "r²SCAN", "starting_structure": "a calculated one from the Alexandria database"}, "values": {"mean_charges_e": {"Li": 0.93, "Cd": 1.54, "F": -0.71}, "charges_of_unlike_sites_e": {"F1": -0.78, "F2": -0.77, "F3": -0.77, "F4": -0.46, "F5": -0.77}, "mean_basin_volumes_Å3": {"Li": 3.1, "Cd": 13.6, "F": 12.8}}, "ground_state": {"method": "r²SCAN", "program": "our DFT code", "energy_above_hull_meV_per_atom": 34, "magnetic_order": "ferromagnetic", "kind_of_order_is_decided_in_this_method": false}, "notes_on_the_results": {"notes": ["The remaining notes are on the crystal's structure and ground state.", "The crystal's relaxation began in space group R-3m with 15 atoms in the primitive cell, and didn't keep that symmetry.", "The magnetic order is undecided, since an order that lay near or below parallel spins in rougher runs has no final run on this structure."]}, "run_times": {"this_property": ["Our DFT code, r²SCAN single point with Bader charges (60 atoms, 128 k-points, spin-polarised): 8.2 min on 16 vCPUs (Intel Xeon)."]}}